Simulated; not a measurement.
{"formula": "CaScO(BO3)", "space_group": "Pnma", "property": "barrier to an ion's migration", "of": {"ion": "Ca", "charge": 2, "mechanism": "interstitial", "path": "the easiest"}, "method": {"name": "r²SCAN in a supercell, on paths from nudged elastic bands in the learned potential PET-MAD", "program": "The DFT code, with UPET 0.3.1 and ASE 3.30 for the paths", "known_error": "For insulators' own interstitials we have compared only four barriers with measurements, and plain r²SCAN was 0.2 to 0.4 eV too low for F in three fluorites, and 0.06 for Ag in AgBr."}, "notes": ["The barrier is the least energy, above the lowest form of one isolated interstitial, at which the hops that were found join into an endless path. The energy to make the interstitial, its binding to other defects, and zero-point motion are left out.", "The supercell has 84 atoms and repeats every 9.4 Å, with the crystal's lattice held. The interstitial is made by adding Ca²⁺, against a uniform background charge, so no polaron goes with it.", "The potential's own figures and the hops' lengths come from structures that the learned potential PET-MAD relaxed and DFT didn't. The potential was trained on r²SCAN, and has no notion of charge.", "Within one search, any second potential only recalculates the energies, with no atom moved, and its figures aren't given here.", "The search follows a limited number of forms and hops, and can miss a lower path.", "Fixed settings of the search for hops, unless a run says otherwise: BFGS relaxes the defect's forms to 0.015 eV/Å or for 150 steps, whichever comes first. Each hop is first relaxed halfway along, in up to 5 of the roomiest ways past the atoms in between. Only hops that may bear on a barrier, and a few more, get a band, by one of those ways. Another way gets one only if its middle lies below that band's top, so a lower way can be missed. A band starts with 5 to 9 images between its ends, and has springs of 1 eV/Å² and the improved tangent. FIRE moves it to 0.3 eV/Å or for 25 steps, and then, with its top image climbing and looser limits for the others, to 0.04 eV/Å or for 80 steps. A band that passes a resting place is split there. A top image that hasn't settled is then moved on its own, by BFGS. A hop is given up if its ends relax to other places, if over 0.12 eV/Å is left on its top image, or if an atom jumps over 2.2 Å between images. In a larger cell BFGS relaxes each form and saddle to 0.01 eV/Å or for 110 steps, with a saddle kept from moving along its unstable mode, or along its band if none is found. It counts as lost there if its fastest atom's distance to one of its 4 nearest neighbours changes by over 0.3 Å. Any band still running 120 minutes into the search is stopped, and so is any relaxation at 180 minutes.", "Fixed settings of the denser bands in PET-MAD: up to 12 hops that still have no saddle, and may decide the easiest path or the barrier that was asked for, get such bands from two starts, and keep the lower. Those have 7 to 35 images between their ends, whatever number the run has set, and springs of 5 eV/Å². FIRE moves them whole for up to 250 steps, and only then do their top images climb, by BFGS. They are given up 220 minutes into the search, and in this potential the search's other two limits on time are 180 minutes longer than usual.", "Fixed settings of DFT's correction of a hop: it takes up to 10 quasi-Newton steps, which start from the potential's force constants and move no atom over 0.2 Å. They end once the next is predicted to change the energy by under 0.02 eV, or 0.06 after the last that is allowed, and that change is added. A saddle whose first forces reach 0.15 eV/Å (rms) is also tested by a step off it, if any step is left.", "The remaining notes are on the crystal's structure and ground state.", "The gap in r²SCAN is typically 20 to 30% too narrow, by our tests."], "caution": "Some of these results are doubtful; see the notes after them.", "structure": {"cell": {"a": 10.273, "b": 3.349, "c": 9.386}, "sites": [["Ca", "4c", 0.089, 0.25, 0.1563], ["Sc", "4c", 0.1085, 0.25, 0.5733], ["B", "4c", 0.1967, 0.25, 0.8649], ["O", "4c", 0.0028, 0.25, 0.3839], ["O", "4c", 0.0636, 0.25, 0.8751], ["O", "4c", 0.2577, 0.25, 0.7339], ["O", "4c", 0.2682, 0.25, 0.9897]], "relaxed_in": "r²SCAN", "starting_structure": "a measured one from the Crystallography Open Database"}, "values": {"barrier_eV": 0.54, "path_crosses_the_crystal": "along b", "hops_calculated_in_DFT": [{"between": "form A and form A", "length_Å": 2.63, "saddle_above_the_lowest_form_eV": 0.54}, {"between": "form A and form C", "atoms_move_by_Å": [2.19, 2.11], "saddle_above_the_lowest_form_eV": 0.6}, {"between": "form A and form B", "atoms_move_by_Å": [2.47, 1.81], "saddle_above_the_lowest_form_eV": 0.63}, {"between": "form A and form B", "length_Å": 2.8, "direction": "along ⟨101⟩", "saddle_above_the_lowest_form_eV": 0.85}, {"between": "form A and form C", "length_Å": 3.74, "saddle_above_the_lowest_form_eV": 0.85}], "energy_above_the_lowest_form_eV": {"the form that turned up along a path": 0.0, "form A": 0.26}, "neighbours_of_the_moving_ion": {"at_the_limiting_saddle": "6 O at 2.12 to 2.48 Å and 2 B at 2.63 Å", "nearest_other_atom_there": "Ca at 2.81 Å", "nearest_O_there_had_they_not_moved": "1.58 to 2.89 Å"}, "by_the_learned_potential_alone": {"barrier_without_size_correction_eV": null, "energies_along_the_limiting_hop_without_size_correction_eV": [0.32, 0.45, 0.56, 0.5, 0.32, 0.34, 0.34, 0.34, 0.33], "limiting_hop_bows_by_Å": 0.5}}, "ground_state": {"method": "r²SCAN", "program": "dft", "energy_above_hull_meV_per_atom": 0, "magnetic_order": "none"}, "notes_on_the_results": {"notes": ["As the potential relaxes it in this supercell, without DFT, the interstitial can rest in several forms. The lowest turned up only along one of the paths, and is at (0.17, 0.25, 0.50), with 4 O at 2.19 to 2.27 Å, 2 more O at 2.76 to 2.79 Å, 2 B at 2.70 Å and 1 Sc at 2.81 Å (1 atom of Sc has moved 1.9 Å). Form A, which is 0.32 eV higher, is at (0.10, 0.75, 0.01), with 6 O at 2.19 to 2.45 Å, 2 B at 2.48 Å and 3 Ca at 2.72 to 3.02 Å. Form B, which is 0.45 eV higher, is at (0.20, 0.25, 0.31), with 5 O at 2.15 to 2.38 Å and 2 B at 2.40 Å. Form C, which is 0.60 eV higher, is at (0.11, 0.68, 0.32), with 5 O at 2.10 to 2.46 Å, 1 B at 2.53 Å and 2 Ca at 2.78 Å.", "The barrier isn't corrected for the strain between the defect and its periodic copies, which is often worth 0.1 eV. The potential's correction, from a cell of 168 atoms (13.8 Å), wasn't applied, since its energies shift there against each other by up to 0.61 eV, which is more than strain would explain, so the cell's size may matter more than usual. With the larger cell's energies, the potential's own barrier would go from 0.56 to 0.87 eV. No elastic band was run there, and its forms and saddles were only relaxed again, so one of them may have turned into another. By a sum over point charges, the charge's interaction with its copies makes the barrier too high by about 0.9 eV divided by the static permittivity, which wasn't calculated.", "On the potential's interstitial and saddle, r²SCAN found forces of 0.14 eV/Å (rms). Relaxing them in r²SCAN moved atoms by up to 0.10 Å. That took 1 step for the interstitial and 1 step for the saddle.", "Of 14 candidate hops, the potential has a finished band for 9. The search dropped 1 of the 14 beforehand, for lying over about 5 eV halfway or for sliding to another resting place. Those with no finished band include one from form A to form C, of 2.95 Å, whose roughly relaxed middle lies at 1.05 eV.", "Joining hops into one network in all three directions takes 0.85 eV, by a calculation that rests partly on structures which only the potential relaxed.", "The potential's own barrier has no value, since the interstitial's forms shift against each other by 0.30 eV between supercells of 84 and 168 atoms. Taken as they stand, its energies give 0.56 eV in this supercell."]}, "run_times": {"this_property": ["The learned potential PET-MAD, relaxations and nudged elastic bands for an interstitial's hops, then single points of the smaller cell in PET-OMat (85 atoms, at least 9 paths, minima and saddles relaxed again with 169 atoms): 39 min on 16 vCPUs (AMD EPYC).", "The learned potential PET-MAD, finite-difference Hessian to precondition DFT's steps, 7 runs (85 atoms): 73 s to 2.5 min each on 4 vCPUs (AMD EPYC), summing to 13 min.", "r²SCAN single point, 15 runs (85 atoms, 1 k-point, charged cell): 16 to 24 s each on 4 vCPUs (AMD EPYC), summing to 5.2 min.", "Together these used 12 vCPU-hours."]}}